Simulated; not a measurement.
{"formula": "BiOBr", "space_group": "P4/nmm", "property": "a first look at the phonon spectrum and its stability", "method": {"name": "harmonic phonons in a learned potential, starting from the crystal as relaxed in r²SCAN+rVV10", "program": "the learned potential PET-OMAD", "settings": {"potential": "PET-OMAD"}, "run_in": "PET-OMAD", "by_quantity": ["highest phonon at Γ without LO–TO splitting: PET-OMAD, harmonic, on a structure that the potential relaxed and DFT didn't"], "in_general": "The potential, and not DFT, relaxes the crystal. Force constants come from moving each atom in a supercell. A potential has no electric fields or spins, so the LO–TO splitting is missing. In PET-MAD, 14 of 217 non-magnetic crystals known at room temperature have imaginary modes, and nine in ten of the stable ones' entropies lie within 8% of measured ones (CRC Handbook; Robie and Hemingway, 1995). The potential gives the forces, and no DFT is run. Our own scripts relax the crystal, and find the force constants and frequencies at the calculated wavevectors. phonopy interpolates, and the scripts sum over its modes.", "caveats": ["The potential has no electric fields, so a polar insulator's LO–TO splitting is missing, and the top of its spectrum may be too low. PET-OMAD learned no dispersion forces, so the low modes that move whole layers, chains or molecules are unsure."]}, "notes": ["Harmonic phonons in the learned potential PET-OMAD, which learned PBEsol, from moving each atom in a supercell at least 15 Å across. The potential itself relaxed the crystal, to 20.84 Å³ per atom, and every value here is for that structure, which DFT didn't relax. The potential has no electric fields, so a polar insulator's LO–TO splitting is missing, and the top of its spectrum may be too low. PET-OMAD learned no dispersion forces, so the low modes that move whole layers, chains or molecules are unsure.", "Dispersion: every mode's frequency in cm⁻¹ along three lines from Γ, in the reciprocal axes of the conventional cell, up to the wave that doubles the primitive cell. A point with * is interpolated."], "caution": "Some of these results are doubtful; see the notes after them.", "values": {"has_no_imaginary_phonon_by_a_learned_potential": false, "lowest_optical_phonon_at_Γ_(negative_if_imaginary)_by_a_learned_potential_in_cm⁻¹": 66, "highest_phonon_at_Γ_without_the_LO_shift_by_a_learned_potential_in_cm⁻¹": 450, "lowest_phonon_among_the_waves_that_double_the_cell_(negative_if_imaginary)_by_a_learned_potential_in_cm⁻¹": -42, "most_imaginary_phonon_(negative_or_0_if_there_is_none)_by_a_learned_potential_in_cm⁻¹": -42, "top_of_the_phonon_spectrum_by_a_learned_potential_in_cm⁻¹": 509, "mean_phonon_frequency_by_a_learned_potential_in_cm⁻¹": null, "ratio_of_the_lowest_phonon_gap's_upper_edge_to_its_lower_(1_if_there_is_no_gap)_by_a_learned_potential": null, "zero-point_energy_by_a_learned_potential_in_meV_per_atom": null, "vibrational_entropy_at_298_K_by_a_learned_potential_in_J/(K·mol_of_atoms)": null, "harmonic_heat_capacity_at_298_K_by_a_learned_potential_in_J/(K·mol_of_atoms)": null}, "structure": {"origin_choice": 2, "cell": {"a": 3.919, "c": 8.161}, "sites": [["Bi", "2c", 0.25, 0.25, 0.1525], ["O", "2a", 0.75, 0.25, 0], ["Br", "2c", 0.25, 0.25, 0.6576]], "relaxed_in": "r²SCAN+rVV10", "starting_structure": "a measured one from the Crystallography Open Database"}, "notes_on_the_results": {"notes": ["Stability: there are imaginary modes at 2 of the 12 wavevectors that were calculated. The lowest mode is 42i cm⁻¹ at Z. It has 66% of its kinetic energy on Bi and 29% on Br, and moves the atoms mostly along c. So in this potential the crystal would distort at 0 K. A potential can invent such a mode, and only DFT can settle it.", "At Γ the optical modes are at 66 (×2), 70 (×2), 91 (×2), 101, 103, 161, 275 (×2), 376, 416 (×2) and 450 cm⁻¹. The whole spectrum's top is 509 cm⁻¹.", "On the zone's boundary, where a wave doubles the cell, the lowest mode at each point is 42i cm⁻¹ at Z, 62 cm⁻¹ at X, 62 cm⁻¹ at R, 74 cm⁻¹ at M and 75 cm⁻¹ at A.", "The following don't count as values, since they need every mode to be real. With every imaginary mode, which is 0.7% of all, taken as a real one of the same size, the sums over the zone give a mean frequency of 185 cm⁻¹, a zero-point energy of 34.4 meV per atom, and at 298 K an entropy of 35.9 and a heat capacity of 22.7 J/(K·mol of atoms). The lowest gap in the spectrum runs from 161 to 237 cm⁻¹.", "Along (ζ, 0, 0), ζ = 0: 0 (×3), 66 (×2), 70 (×2), 91 (×2), 101, 103, 161, 275 (×2), 376, 416 (×2), 450; ζ = 1/8*: 18, 26, 36, 69, 70, 85, 92, 93, 97, 107, 109, 156, 284, 329, 374, 412, 413, 446; ζ = 1/4: 38, 45, 62, 68, 77, 88, 95, 100, 102, 120, 126, 143, 308, 366, 390, 404, 410, 436; ζ = 3/8*: 54, 56, 66, 73, 86, 87, 96, 98, 102, 119, 135, 145, 339, 361, 370, 389, 408, 423; ζ = 1/2: 62 (×2), 70 (×2), 90 (×2), 94 (×2), 106 (×2), 148 (×2), 361 (×2), 367 (×2), 399 (×2).", "Along (ζ, ζ, 0), ζ = 0: as above; ζ = 1/8*: 25, 29, 51, 77, 85, 90, 92, 96, 99, 107, 115, 152, 287, 361, 368, 404, 407, 447; ζ = 1/4: 53, 53, 74, 76, 83, 96, 100, 102, 107, 116, 123, 147, 253, 352, 363, 367, 430, 447; ζ = 3/8*: 59, 75, 81, 81, 88, 93, 97, 105, 106, 114, 141, 152, 241, 303, 324, 327, 451, 457; ζ = 1/2: 74 (×2), 86 (×2), 91 (×2), 105 (×2), 107 (×2), 152 (×2), 256 (×2), 306 (×2), 464 (×2).", "Along (0, 0, ζ), ζ = 0: as above; ζ = 1/8*: 17i, 8 (×2), 66 (×2), 70 (×2), 90 (×2), 96, 111, 159, 275 (×2), 376, 416 (×2), 459; ζ = 1/4*: 31i, 15 (×2), 68 (×2), 70 (×2), 88 (×2), 93, 121, 156, 275 (×2), 376, 416 (×2), 481; ζ = 3/8*: 40i, 20 (×2), 70 (×2), 70 (×2), 86 (×2), 92, 128, 155, 275 (×2), 376, 416 (×2), 501; ζ = 1/2: 42i, 22 (×2), 70 (×2), 72 (×2), 85 (×2), 92, 130, 155, 275 (×2), 376, 416 (×2), 509."], "on_the_method": {"caveats": ["Stability: there are imaginary modes at 2 of the 12 wavevectors that were calculated.", "The following don't count as values, since they need every mode to be real. With every imaginary mode, which is 0.7% of all, taken as a real one of the same size, the sums over the zone give a mean frequency of 185 cm⁻¹, a zero-point energy of 34.4 meV per atom, and at 298 K an entropy of 35.9 and a heat capacity of 22.7 J/(K·mol of atoms)."]}}, "run_times": {"this_calculation": ["The learned potential PET-OMAD, relaxation, and finite-displacement phonons in a supercell (192 atoms, 36 displacements): 36 s on 4 vCPUs (AMD EPYC).", "phonopy, phonon spectrum and thermal properties from given force constants (6 atoms): 2 s on 4 vCPUs (AMD EPYC).", "phonopy, phonon dispersion from given force constants (6 atoms): 2 s on 4 vCPUs (AMD EPYC).", "Together these used 2.7 vCPU-minutes."]}}